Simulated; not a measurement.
{"material": "VPt₃ on O-terminated diamond(110)", "family": "contacts to diamond", "design": {"semiconductor": "diamond", "face": "(110)", "contact": "VPt3", "termination": "O"}, "name": "VPt₃ on O-terminated diamond(110)", "semiconductor": "diamond", "semiconductor_face": "(110)", "contact": "VPt3", "contact_structure": "relaxed from COD 2311011", "contact_space_group": "I4/mmm", "spin": "none, so any magnetic order is left out", "terminating_element": "O", "segregated_element": null, "method": "Periodic cells of alternating semiconductor and contact, each with two interfaces and its own orientation of the contact, which takes the strain. The learned potential PET-MAD chose each cell's endings and arrangement. Our DFT code then relaxed all but the semiconductor's middle in r²SCAN (PAW, 480 eV). A barrier joins r²SCAN's Fermi level to the bulk's HSE06 band edges through the electrostatic potential in that middle, with spin–orbit coupling in the valence edge. It and the interface energy are means of the cell's two interfaces. The interface energy is against the bulk semiconductor and the strained contact, whose strain energy is the learned potential's, at the chemical potentials given, which are in the middle of any range that is left free, and against the pure element for any added atoms. That with no reservoir has each cell at the potentials that favour it least, of those that the two crystals allow. A relaxation has settled once its forces are under 0.12 eV/Å and the next step promises under 0.03 eV, or once they are under 0.35 eV/Å and two steps have gained under 0.03 eV.", "check_against_measurements": {"summary": "This method failed its comparison with measurements on such contacts. Against published hole barriers of 38 contacts on bare or terminated diamond, it was 0.62 eV off (root mean square), and 0.31 eV too high on average. The difference between two contacts or terminations was 0.66 eV off, which ties with the 0.67 eV of predicting none. Compounds and interface energies are unchecked. That comparison came before terminated faces were made to keep their order, and a rerun of most of those cases was no better. The calculated gap is 5.30 eV, against a measured 5.47 (as quoted by Baumann and Nemanich, Journal of Applied Physics 83, 2072, 1998). So these values are this method's, and aren't known to be a real contact's.", "properties": {}}, "notes": ["with one cell, the barrier is that of the arrangement found, and another search could give a different one", "the interface energy includes the added atoms' binding, against their own gas or crystal, so it can be negative", "every interface is clean and at 0 K; the search lets the outer 3 to 4 Å of each crystal mix, which for a reactive metal can take up most or all of the contact, as that may be only 11 Å thick", "the search is short and can miss the lowest arrangement, and the barriers have no image lowering or band bending", "the k-mesh is shifted to leave out the zone's centre, so states at a band's very edge aren't sampled; a negative barrier means that the Fermi level lies in the band, and its size is rough", "VASP supplied the band edges' small steps from the k-mesh to the true extrema, and the spin–orbit shift", "each face has one terminating atom for each of its outer atoms, and the search favoured arrangements that keep that layer on it under the contact"], "electron_barrier_eV": 3.39, "hole_barrier_eV": 1.9, "hse06_band_gap_eV": 5.3, "interface_energy_J_per_m2": -0.23, "interface_energy_with_no_reservoir_J_per_m2": 0.21, "values_are": "means over the cells", "cells_without_a_result": 0, "barrier_standard_error_eV": 0.52, "barrier_standard_error_is": "from the 0.52 eV by which such a contact's cells usually scatter", "chemical_potentials_against_the_elements_eV": {"C": 0.0, "V": -0.98, "Pt": -0.33}, "cells": [{"contact_face": "(101)", "contact_strains_percent": [5.5, 0.7], "area_angstrom2": 53.8, "formula": "C156O24Pt36V15", "electron_barrier_eV": 3.39, "hole_barrier_eV": 1.9, "interface_energy_J_per_m2": -0.23, "rough_electron_barriers_at_the_semiconductors_upper_and_lower_faces_from_the_field_in_its_middle_eV": [3.47, 3.32], "k_mesh": [6, 4, 1], "largest_force_eV_per_angstrom": 0.185, "relaxation_settled": true, "thickest_mixed_layer_angstrom": 0.0, "contact_atoms": 51, "contact_atoms_over_3.6_angstrom_from_the_semiconductors": 44, "structure_from_the_learned_potential": {"lattice_angstrom": [[5.035, 0.0, 0.0], [0.0, 10.682, 0.0], [-1.524, -4.865, 33.971]], "species": ["Pt", "Pt", "Pt", "Pt", "Pt", "Pt", "Pt", "Pt", "Pt", "V", "V", "V", "O", "O", "O", "O", "O", "O", "O", "O", "O", "O", "O", "O", "C", "C", "C", "C", "C", "C", "C", "C", "C", "C", "C", "C", "C", "C", "C", "C", "C", "C", "C", "C", "C", "C", "C", "C", "C", "C", "C", "C", "C", "C", "C", "C", "C", "C", "C", "C", "C", "C", "C", "C", "C", "C", "C", "C", "C", "C", "C", "C", "C", "C", "C", "C", "C", "C", "C", "C", "C", "C", "C", "C", "C", "C", "C", "C", "C", "C", "C", "C", "C", "C", "C", "C", "C", "C", "C", "C", "C", "C", "C", "C", "C", "C", "C", "C", "C", "C", "C", "C", "C", "C", "C", "C", "C", "C", "C", "C", "C", "C", "C", "C", "C", "C", "C", "C", "C", "C", "C", "C", "C", "C", "C", "C", "C", "C", "C", "C", "C", "C", "C", "C", "C", "C", "C", "C", "C", "C", "C", "C", "C", "C", "C", "C", "C", "C", "C", "C", "C", "C", "C", "C", "C", "C", "C", "C", "C", "C", "C", "C", "C", "C", "C", "C", "C", "C", "C", "C", "O", "O", "O", "O", "O", "O", "O", "O", "O", "O", "O", "O", "V", "V", "V", "Pt", "Pt", "Pt", "Pt", "Pt", "Pt", "Pt", "Pt", "Pt", "V", "V", "V", "Pt", "Pt", "Pt", "Pt", "Pt", "Pt", "Pt", "Pt", "Pt", "V", "V", "V", "Pt", "Pt", "Pt", "Pt", "Pt", "Pt", "Pt", "Pt", "Pt", "V", "V", "V"], "cartesian_positions_angstrom": [[2.515, 10.165, -12.109], [4.062, 3.116, -12.154], [0.78, 6.606, -11.96], [4.899, 0.661, -11.275], [3.239, 7.714, -11.252], [1.422, 4.114, -11.139], [2.318, 1.69, -10.736], [0.621, 8.916, -10.708], [3.852, 5.24, -10.608], [0.221, 2.435, -9.451], [3.819, 10.29, -9.146], [1.279, 6.839, -9.077], [1.251, 8.553, -8.37], [3.842, 1.579, -8.465], [1.241, 5.2, -8.369], [1.327, 1.584, -8.335], [3.785, 8.707, -8.349], [2.503, 10.52, -7.992], [5.1, 10.513, -7.966], [4.851, 6.838, -8.045], [0.115, 3.417, -8.033], [3.495, 4.689, -8.031], [2.595, 3.542, -8.013], [2.629, 6.895, -7.937], [1.265, 8.903, -6.965], [3.822, 1.86, -6.999], [1.315, 1.891, -6.966], [1.227, 5.402, -6.946], [2.509, 9.772, -6.864], [3.78, 8.953, -6.94], [0.029, 9.769, -6.845], [4.951, 6.174, -6.865], [0.039, 2.708, -6.87], [2.594, 2.736, -6.858], [2.5, 6.218, -6.777], [3.692, 5.313, -6.781], [3.803, 0.882, -5.727], [1.288, 0.897, -5.709], [1.232, 7.977, -5.704], [0.022, 0.019, -5.659], [2.53, 0.018, -5.665], [3.757, 7.988, -5.689], [1.258, 4.438, -5.686], [5.004, 7.11, -5.653], [2.487, 7.138, -5.618], [0.009, 3.573, -5.636], [2.533, 3.578, -5.614], [3.772, 4.433, -5.598], [1.251, 8.913, -4.43], [5.035, 9.807, -4.401], [3.782, 1.786, -4.433], [2.519, 9.803, -4.408], [3.773, 8.916, -4.412], [1.277, 1.783, -4.412], [0.014, 2.664, -4.4], [2.524, 2.669, -4.394], [1.253, 5.357, -4.413], [2.505, 6.239, -4.381], [5.031, 6.238, -4.396], [3.775, 5.357, -4.372], [0.0, 7.121, -3.147], [3.777, 4.451, -3.147], [0.0, 0.0, -3.147], [3.777, 8.011, -3.147], [0.0, 3.561, -3.147], [3.777, 0.89, -3.147], [2.518, 7.121, -3.147], [1.259, 4.451, -3.147], [2.518, 0.0, -3.147], [1.259, 8.011, -3.147], [2.518, 3.561, -3.147], [1.259, 0.89, -3.147], [1.259, 8.902, -1.888], [0.0, 6.231, -1.888], [1.259, 1.78, -1.888], [0.0, 9.792, -1.888], [1.259, 5.341, -1.888], [0.0, 2.67, -1.888], [3.777, 8.902, -1.888], [2.518, 6.231, -1.888], [3.777, 1.78, -1.888], [2.518, 9.792, -1.888], [3.777, 5.341, -1.888], [2.518, 2.67, -1.888], [2.518, 0.0, -0.629], [1.259, 8.011, -0.629], [2.518, 3.561, -0.629], [1.259, 0.89, -0.629], [2.518, 7.121, -0.629], [1.259, 4.451, -0.629], [0.0, 0.0, -0.629], [3.777, 8.011, -0.629], [0.0, 3.561, -0.629], [3.777, 0.89, -0.629], [0.0, 7.121, -0.629], [3.777, 4.451, -0.629], [3.777, 1.78, 0.629], [2.518, 9.792, 0.629], [3.777, 5.341, 0.629], [2.518, 2.67, 0.629], [3.777, 8.902, 0.629], [2.518, 6.231, 0.629], [1.259, 1.78, 0.629], [0.0, 9.792, 0.629], [1.259, 5.341, 0.629], [0.0, 2.67, 0.629], [1.259, 8.902, 0.629], [0.0, 6.231, 0.629], [0.0, 3.561, 1.888], [3.777, 0.89, 1.888], [0.0, 7.121, 1.888], [3.777, 4.451, 1.888], [0.0, 0.0, 1.888], [3.777, 8.011, 1.888], [2.518, 3.561, 1.888], [1.259, 0.89, 1.888], [2.518, 7.121, 1.888], [1.259, 4.451, 1.888], [2.518, 0.0, 1.888], [1.259, 8.011, 1.888], [1.259, 5.341, 3.147], [0.0, 2.67, 3.147], [1.259, 8.902, 3.147], [0.0, 6.231, 3.147], [1.259, 1.78, 3.147], [0.0, 9.792, 3.147], [3.777, 5.341, 3.147], [2.518, 2.67, 3.147], [3.777, 8.902, 3.147], [2.518, 6.231, 3.147], [3.777, 1.78, 3.147], [2.518, 9.792, 3.147], [3.775, 7.998, 4.388], [2.518, 7.112, 4.392], [5.04, 7.116, 4.394], [1.259, 8.001, 4.407], [5.037, 3.568, 4.421], [2.519, 3.564, 4.412], [5.037, 0.011, 4.394], [2.515, 0.01, 4.398], [3.78, 0.893, 4.42], [3.776, 4.448, 4.421], [1.256, 0.898, 4.415], [1.264, 4.442, 4.418], [3.773, 8.909, 5.62], [2.525, 6.221, 5.648], [1.258, 8.911, 5.658], [2.51, 9.807, 5.634], [0.009, 6.216, 5.655], [5.029, 9.803, 5.63], [2.524, 2.68, 5.684], [3.787, 5.336, 5.682], [0.003, 2.675, 5.692], [1.271, 5.338, 5.678], [1.255, 1.791, 5.695], [3.775, 1.791, 5.69], [3.77, 7.989, 6.842], [2.527, 7.128, 6.857], [0.01, 7.135, 6.877], [1.256, 7.994, 6.922], [2.532, 3.582, 6.949], [2.491, 0.006, 6.885], [0.021, 3.576, 6.945], [5.006, 10.68, 6.898], [3.757, 0.879, 6.965], [3.809, 4.447, 6.979], [1.244, 0.865, 6.971], [1.285, 4.454, 6.982], [3.691, 8.865, 8.023], [2.602, 6.302, 8.097], [2.519, 2.677, 8.144], [2.488, 9.76, 8.033], [1.21, 8.932, 8.156], [0.05, 6.284, 8.115], [4.958, 9.728, 8.063], [3.768, 1.828, 8.216], [0.016, 2.68, 8.191], [3.834, 5.43, 8.199], [1.271, 1.804, 8.223], [1.323, 5.46, 8.229], [2.607, 7.115, 9.258], [0.031, 3.383, 9.286], [3.512, 8.248, 9.273], [2.509, 3.36, 9.322], [0.078, 6.931, 9.326], [2.602, 10.412, 9.203], [4.903, 10.443, 9.205], [1.188, 8.7, 9.577], [3.764, 1.508, 9.602], [3.832, 5.094, 9.576], [1.297, 1.451, 9.654], [1.326, 5.131, 9.599], [1.227, 10.288, 10.335], [2.7, 2.299, 10.698], [5.049, 5.78, 10.636], [0.54, 3.238, 11.88], [2.39, 6.756, 11.978], [4.042, 10.344, 11.98], [4.783, 7.852, 12.455], [2.998, 4.227, 12.433], [1.42, 0.764, 12.547], [2.178, 8.985, 13.379], [0.466, 5.408, 13.349], [3.856, 1.864, 13.416], [4.863, 10.007, 14.282], [1.498, 2.934, 14.224], [3.26, 6.536, 14.248], [0.646, 7.523, 15.108], [2.327, 0.414, 15.14], [3.997, 3.987, 15.113], [3.189, 8.592, 15.9], [4.864, 1.482, 15.915], [1.512, 5.035, 15.884], [0.693, 9.658, 16.784], [2.37, 2.542, 16.795], [4.054, 6.094, 16.801], [3.244, 10.751, 17.631], [4.914, 3.625, 17.622], [1.522, 7.165, 17.616], [4.076, 8.267, 18.459], [0.711, 1.134, 18.468], [2.377, 4.689, 18.456], [1.588, 9.34, 19.323], [3.231, 2.188, 19.405], [4.918, 5.771, 19.386], [4.13, 10.389, 20.152], [0.712, 3.24, 20.127], [2.414, 6.821, 20.093], [1.63, 0.799, 21.058], [3.228, 4.26, 20.976], [4.976, 7.998, 20.966]]}, "structure_relaxed_in_r2scan": {"lattice_angstrom": [[5.035, 0.0, 0.0], [0.0, 10.682, 0.0], [-1.6, -4.858, 33.756]], "species": ["Pt", "Pt", "Pt", "Pt", "Pt", "Pt", "Pt", "Pt", "Pt", "V", "V", "V", "O", "O", "O", "O", "O", "O", "O", "O", "O", "O", "O", "O", "C", "C", "C", "C", "C", "C", "C", "C", "C", "C", "C", "C", "C", "C", "C", "C", "C", "C", "C", "C", "C", "C", "C", "C", "C", "C", "C", "C", "C", "C", "C", "C", "C", "C", "C", "C", "C", "C", "C", "C", "C", "C", "C", "C", "C", "C", "C", "C", "C", "C", "C", "C", "C", "C", "C", "C", "C", "C", "C", "C", "C", "C", "C", "C", "C", "C", "C", "C", "C", "C", "C", "C", "C", "C", "C", "C", "C", "C", "C", "C", "C", "C", "C", "C", "C", "C", "C", "C", "C", "C", "C", "C", "C", "C", "C", "C", "C", "C", "C", "C", "C", "C", "C", "C", "C", "C", "C", "C", "C", "C", "C", "C", "C", "C", "C", "C", "C", "C", "C", "C", "C", "C", "C", "C", "C", "C", "C", "C", "C", "C", "C", "C", "C", "C", "C", "C", "C", "C", "C", "C", "C", "C", "C", "C", "C", "C", "C", "C", "C", "C", "C", "C", "C", "C", "C", "C", "O", "O", "O", "O", "O", "O", "O", "O", "O", "O", "O", "O", "V", "V", "V", "Pt", "Pt", "Pt", "Pt", "Pt", "Pt", "Pt", "Pt", "Pt", "V", "V", "V", "Pt", "Pt", "Pt", "Pt", "Pt", "Pt", "Pt", "Pt", "Pt", "V", "V", "V", "Pt", "Pt", "Pt", "Pt", "Pt", "Pt", "Pt", "Pt", "Pt", "V", "V", "V"], "cartesian_positions_angstrom": [[2.743, 10.132, -11.923], [4.26, 3.066, -12.087], [0.975, 6.573, -11.847], [5.166, 0.631, -11.322], [3.398, 7.635, -11.156], [1.638, 4.083, -11.067], [2.55, 1.685, -10.595], [0.742, 8.895, -10.653], [4.115, 5.174, -10.55], [0.26, 2.474, -9.513], [3.799, 10.358, -9.171], [1.222, 6.89, -9.058], [1.25, 8.581, -8.353], [3.86, 1.588, -8.511], [1.209, 5.216, -8.368], [1.332, 1.6, -8.354], [3.771, 8.755, -8.366], [2.516, 10.557, -7.958], [5.087, 10.554, -7.942], [4.834, 6.877, -7.99], [0.108, 3.411, -8.034], [3.5, 4.689, -8.029], [2.582, 3.57, -7.994], [2.613, 6.914, -7.933], [1.257, 8.919, -6.963], [3.828, 1.854, -6.991], [1.321, 1.893, -6.974], [1.207, 5.393, -6.946], [2.507, 9.791, -6.855], [3.771, 8.958, -6.947], [0.018, 9.785, -6.848], [4.94, 6.178, -6.85], [0.044, 2.701, -6.881], [2.606, 2.738, -6.867], [2.481, 6.219, -6.79], [3.678, 5.314, -6.791], [3.799, 0.883, -5.728], [1.287, 0.896, -5.712], [1.238, 7.986, -5.705], [0.022, 0.014, -5.655], [2.526, 0.013, -5.654], [3.758, 7.996, -5.699], [1.252, 4.428, -5.692], [5.0, 7.111, -5.649], [2.493, 7.131, -5.623], [0.004, 3.566, -5.638], [2.529, 3.563, -5.615], [3.768, 4.432, -5.602], [1.251, 8.907, -4.428], [5.039, 9.803, -4.404], [3.782, 1.785, -4.426], [2.517, 9.801, -4.407], [3.774, 8.913, -4.423], [1.267, 1.782, -4.42], [0.008, 2.666, -4.404], [2.517, 2.665, -4.395], [1.252, 5.349, -4.416], [2.509, 6.236, -4.385], [5.026, 6.236, -4.392], [3.773, 5.347, -4.378], [0.0, 7.121, -3.147], [3.777, 4.451, -3.147], [0.0, 0.0, -3.147], [3.777, 8.011, -3.147], [0.0, 3.561, -3.147], [3.777, 0.89, -3.147], [2.518, 7.121, -3.147], [1.259, 4.451, -3.147], [2.518, 0.0, -3.147], [1.259, 8.011, -3.147], [2.518, 3.561, -3.147], [1.259, 0.89, -3.147], [1.259, 8.902, -1.888], [0.0, 6.231, -1.888], [1.259, 1.78, -1.888], [0.0, 9.792, -1.888], [1.259, 5.341, -1.888], [0.0, 2.67, -1.888], [3.777, 8.902, -1.888], [2.518, 6.231, -1.888], [3.777, 1.78, -1.888], [2.518, 9.792, -1.888], [3.777, 5.341, -1.888], [2.518, 2.67, -1.888], [2.518, 0.0, -0.629], [1.259, 8.011, -0.629], [2.518, 3.561, -0.629], [1.259, 0.89, -0.629], [2.518, 7.121, -0.629], [1.259, 4.451, -0.629], [0.0, 0.0, -0.629], [3.777, 8.011, -0.629], [0.0, 3.561, -0.629], [3.777, 0.89, -0.629], [0.0, 7.121, -0.629], [3.777, 4.451, -0.629], [3.777, 1.78, 0.629], [2.518, 9.792, 0.629], [3.777, 5.341, 0.629], [2.518, 2.67, 0.629], [3.777, 8.902, 0.629], [2.518, 6.231, 0.629], [1.259, 1.78, 0.629], [0.0, 9.792, 0.629], [1.259, 5.341, 0.629], [0.0, 2.67, 0.629], [1.259, 8.902, 0.629], [0.0, 6.231, 0.629], [0.0, 3.561, 1.888], [3.777, 0.89, 1.888], [0.0, 7.121, 1.888], [3.777, 4.451, 1.888], [0.0, 0.0, 1.888], [3.777, 8.011, 1.888], [2.518, 3.561, 1.888], [1.259, 0.89, 1.888], [2.518, 7.121, 1.888], [1.259, 4.451, 1.888], [2.518, 0.0, 1.888], [1.259, 8.011, 1.888], [1.259, 5.341, 3.147], [0.0, 2.67, 3.147], [1.259, 8.902, 3.147], [0.0, 6.231, 3.147], [1.259, 1.78, 3.147], [0.0, 9.792, 3.147], [3.777, 5.341, 3.147], [2.518, 2.67, 3.147], [3.777, 8.902, 3.147], [2.518, 6.231, 3.147], [3.777, 1.78, 3.147], [2.518, 9.792, 3.147], [3.776, 8.008, 4.389], [2.519, 7.114, 4.394], [5.037, 7.114, 4.399], [1.259, 8.005, 4.405], [5.038, 3.559, 4.415], [2.517, 3.554, 4.416], [5.036, 0.005, 4.397], [2.514, 0.007, 4.398], [3.777, 0.898, 4.415], [3.778, 4.444, 4.417], [1.256, 0.898, 4.416], [1.262, 4.445, 4.415], [3.771, 8.905, 5.623], [2.519, 6.217, 5.645], [1.255, 8.909, 5.661], [2.51, 9.8, 5.636], [0.008, 6.22, 5.657], [5.026, 9.796, 5.635], [2.517, 2.675, 5.686], [3.786, 5.334, 5.683], [0.004, 2.683, 5.689], [1.266, 5.333, 5.682], [1.25, 1.786, 5.701], [3.776, 1.79, 5.696], [3.769, 7.987, 6.84], [2.525, 7.124, 6.857], [0.01, 7.131, 6.881], [1.252, 7.987, 6.926], [2.527, 3.578, 6.944], [2.496, 0.004, 6.887], [0.021, 3.574, 6.958], [5.002, 10.664, 6.892], [3.762, 0.873, 6.959], [3.799, 4.444, 6.983], [1.242, 0.859, 6.972], [1.284, 4.456, 6.984], [3.679, 8.857, 8.036], [2.599, 6.301, 8.103], [2.517, 2.668, 8.148], [2.479, 9.754, 8.045], [1.203, 8.925, 8.168], [0.055, 6.272, 8.118], [4.95, 9.718, 8.072], [3.777, 1.814, 8.213], [0.024, 2.678, 8.212], [3.829, 5.422, 8.21], [1.268, 1.788, 8.227], [1.326, 5.445, 8.233], [2.604, 7.117, 9.248], [0.039, 3.382, 9.314], [3.52, 8.242, 9.274], [2.522, 3.343, 9.322], [0.097, 6.916, 9.316], [2.592, 10.391, 9.221], [4.896, 10.451, 9.19], [1.178, 8.713, 9.587], [3.74, 1.48, 9.568], [3.826, 5.099, 9.575], [1.293, 1.438, 9.666], [1.33, 5.12, 9.59], [1.188, 10.321, 10.336], [2.739, 2.282, 10.732], [5.058, 5.768, 10.655], [0.451, 3.287, 11.685], [2.348, 6.781, 11.929], [3.982, 10.358, 11.927], [4.732, 7.873, 12.422], [2.912, 4.264, 12.368], [1.374, 0.816, 12.55], [2.097, 9.01, 13.264], [0.407, 5.405, 13.257], [3.81, 1.914, 13.315], [4.91, 10.011, 14.198], [1.458, 2.954, 14.066], [3.288, 6.514, 14.194], [0.626, 7.522, 15.022], [2.337, 0.406, 15.06], [3.965, 4.005, 15.024], [3.141, 8.572, 15.794], [4.835, 1.49, 15.832], [1.459, 5.027, 15.805], [0.668, 9.67, 16.678], [2.355, 2.551, 16.684], [4.042, 6.097, 16.727], [3.283, 10.766, 17.528], [4.959, 3.645, 17.534], [1.532, 7.161, 17.514], [4.145, 8.245, 18.37], [0.767, 1.124, 18.355], [2.398, 4.665, 18.348], [1.667, 9.33, 19.173], [3.3, 2.162, 19.29], [4.916, 5.704, 19.356], [4.21, 10.382, 20.032], [0.794, 3.218, 20.037], [2.385, 6.819, 19.948], [1.653, 0.791, 20.937], [3.247, 4.238, 20.834], [5.073, 8.019, 20.884]]}}], "notes_on_the_results": {"notes": ["the search could add or remove atoms at the chemical potentials given, as if from a reservoir, and the interface energy includes what that gained; had the two crystals been their only source, with pure elements left over, the same cells would give 0.21 J/m², or less if those elements reacted in turn"]}, "run_times": ["structure search with the learned potential PET-MAD, 5 runs (231 to 266 atoms): 1,114 to 2,693 s each on 16 vCPUs (AMD EPYC, Intel Xeon).", "r²SCAN relaxation in our DFT code (231 atoms): 1,227 s on 16 vCPUs (Intel Xeon).", "r²SCAN single point in our DFT code (231 atoms): 4,614 s on 16 vCPUs (Intel Xeon)."]}